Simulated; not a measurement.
{"formula": "Na3CeY3Se8", "space_group": "R-3m", "property": "orbital make-up of the electronic states", "method": {"name": "r²SCAN+rVV10, with Löwdin's projections of the states", "program": "our DFT code", "known_error": "In our tests on 61 crystals, our DFT code and VASP agreed within 0.05 eV on a centre and 1 point on a share nine times in ten, but another choice of orbitals often changes a share by 10 to 60% of itself, and typically moves a centre by 0.1 eV, or by 0.3 for an early metal's d and 0.7 for a metal's p."}, "notes": ["Our DFT code projects the states on free atoms' orbitals, made orthogonal by Löwdin's method, and our own script averages over energy, so counts and shares are approximate.", "A shell's centre is the mean energy of the middle 80% of its filled states, over all its element's atoms, and its marks are the means around their 10% and 90% points. Its count includes its share of the bonds, so a formally empty shell has one too.", "The shares of the highest filled and the lowest empty state are means over any states that are degenerate with them. Those within 0.3 eV can differ, since a flatter band nearby can outweigh that state.", "The rest of the states lies in shells that aren't named, such as most elements' outer s, or in no orbital, as between the atoms. Most metals' empty p shells aren't projected on, so their neighbours' counts and shares take in part of that weight.", "The d shells of Ce and Y are wide enough to take in part of the neighbours' states, so their weight in the filled states can be too high.", "These states are calculated without spin–orbit coupling, which would split Ce 4f and Se 4p.", "The remaining notes are on the crystal's structure and ground state.", "r²SCAN leaves the 4f electron of trivalent Ce at the Fermi level, which can make an insulator a metal. A partly filled 4f shell has several states in r²SCAN, and a calculation can end in one that is up to 0.1 eV per atom above the lowest.", "The gap in r²SCAN+rVV10 is typically 20 to 30% too narrow, by our tests."], "caution": "The crystal's structure or ground state is in some doubt; see the notes after the results.", "structure": {"cell": {"a": 8.256, "c": 20.515}, "sites": [["Na", "9d", 0.5, 0, 0.5], ["Ce", "3a", 0, 0, 0], ["Y", "9e", 0.5, 0, 0], ["Se", "6c", 0, 0, 0.2554], ["Se", "18h", 0.1666, 0.8334, 0.0769]], "relaxed_in": "r²SCAN+rVV10", "starting_structure": "a calculated one from the Alexandria database"}, "values": {"filled_shells": {"Ce 5d": {"electrons_per_atom": 2.2, "centre_eV": null, "lower_mark_eV": null, "upper_mark_eV": -1.0}, "Ce 4f": {"electrons_per_atom": 1.0, "centre_eV": -0.49, "lower_mark_eV": -1.5, "upper_mark_eV": -0.1}, "Y 4d": {"electrons_per_atom": 1.8, "centre_eV": null, "lower_mark_eV": null, "upper_mark_eV": -0.9}, "Se 4p": {"electrons_per_atom": 4.8, "centre_eV": -1.43, "lower_mark_eV": -2.6, "upper_mark_eV": -0.4}}, "shares_within_0.3_eV_of_the_valence_band_top_percent": {"Se 4p": 82, "Ce 4f": 14, "Y 4d": 2, "Ce 5d": 1, "the rest": 2}, "shares_within_0.3_eV_of_the_conduction_band_bottom_percent": {"Ce 4f": 96, "Se 4p": 2, "Y 4d": 2}, "shares_of_the_highest_filled_state_percent": {"Se 4p": 81, "Ce 4f": 18, "the rest": 1}, "shares_of_the_lowest_empty_state_percent": {"Ce 4f": 99}}, "ground_state": {"method": "r²SCAN+rVV10", "program": "our DFT code", "energy_above_hull_meV_per_atom": 43, "magnetic_order": "none"}, "notes_on_the_results": {"notes": ["Part of Ce 5d lies far down, among the s bands, which pull its lower mark down to −11.0 eV, and can pull its centre too, which comes out at −2.73 eV, so neither is given as a value.", "Part of Y 4d lies far down, among the s bands, which pull its lower mark down to −10.2 eV, and can pull its centre too, which comes out at −2.46 eV, so neither is given as a value.", "Energies are from the valence-band top, and states are counted down to −12 eV, or −17 for Ce 5d, Y 4d and Se 4p. A shell may have gaps between its marks, so its centre is a mean and needn't be a level. Weight in a distant band can pull a mark far out, and the centre too.", "The remaining notes are on the crystal's structure and ground state.", "Its Ce comes out tetravalent, with no moment, which is doubtful in a compound without N, O, F or Cl: in our tests Ce was trivalent in all 30 such compounds that had a gap and a measured structure, though most of their formulas ask for that. So the real crystal, if it exists, may have moments on Ce, and then a narrower gap or none, whatever the method's usual error."]}, "run_times": {"this_property": ["Our DFT code, r²SCAN+rVV10 single point with density of states (15 atoms, 4×4×4 k-mesh, 8×8×8 k-mesh for the density of states): 50 s on 16 vCPUs (Intel Xeon)."]}}